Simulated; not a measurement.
{"formula": "Li3US4", "space_group": "I4/mmm", "property": "refractive index and optical absorption", "method": {"name": "r²SCAN by independent particles, moved to HSE06's gap, without excitons, local fields, phonons or spin–orbit coupling", "program": "dft", "known_error": "We have no test on magnets, and in our tests on 54 other crystals with direct gaps over 1.2 eV, it missed the refractive index measured below the gap by 3% on average."}, "notes": ["Spin–orbit coupling, which is left out, splits a partly filled f shell, and may change the gap and this spectrum markedly.", "The onsets share the error of HSE06's gap. We have no test on such magnets, and in our tests on four magnetic dioxides of actinides HSE06 missed the measured gap by 0.3 eV on average.", "The remaining notes are on the crystal's structure and ground state.", "A partly filled 5f shell has several states in r²SCAN, and a calculation can end in one that is up to 0.1 eV per atom above the lowest, with another gap and another ranking of the magnetic orders.", "The ground state's moments on uranium are the spins alone, without the orbital moments that spin–orbit coupling brings. The real moments on uranium, and their order, may be quite different, or they may vanish.", "r²SCAN puts the filled 5f levels of uranium too high and the empty ones too low, so the real gap may be much wider than r²SCAN's.", "With spin–orbit coupling a gap in r²SCAN is usually too narrow, so it needn't be nearer the real one than the gap without.", "r²SCAN can choose the wrong magnetic order, or give one to a crystal that really has none."], "caution": "Some of these results are doubtful; see the notes after them.", "values": {"refractive_index_at_long_wavelengths": 2.5, "electronic_permittivity": 6.26, "refractive_index_at_589_nm": 2.76, "refractive_index_at_589_nm_by_polarisation": {"across c": 2.71, "along c": 2.86}, "birefringence_at_long_wavelengths": 0.144, "birefringence_at_589_nm": 0.149, "abbe_number": null, "onset_of_direct_absorption_at_1_per_μm_eV": 2.49, "onset_above_band_gap_eV": 0.38, "onset_of_direct_absorption_at_10_per_μm_eV": 2.89, "direct_absorption_at_589_nm_per_μm": 0, "efficiency_of_an_ideal_solar_cell_0.5_μm_thick_by_direct_absorption_percent": 10.7}, "structure": {"cell": {"a": 5.353, "c": 10.463}, "sites": [["Li", "2a", 0, 0, 0], ["Li", "4d", 0, 0.5, 0.25], ["U", "2b", 0, 0, 0.5], ["S", "4c", 0, 0.5, 0], ["S", "4e", 0, 0, 0.2611]], "relaxed_in": "r²SCAN", "starting_structure": "a calculated one from the Alexandria database"}, "ground_state": {"method": "r²SCAN", "program": "dft", "energy_above_hull_meV_per_atom": 12, "magnetic_order": "antiferromagnetic"}, "notes_on_the_results": {"notes": ["Every transition is moved up by 1.12 eV, which makes the least direct gap 2.24 eV, as in HSE06. The band gap in HSE06 is 2.11 eV, and without phonons nothing is absorbed between the two.", "The transition across r²SCAN's least direct gap is forbidden or nearly so: its Kane energy 2|p|²/m is under 0.01 eV. The first transition at that point whose mean Kane energy is 1 eV or more lies 0.71 eV higher.", "Some polarisation reaches 1 per μm at 2.47 eV, and at 2.56 eV all of them do, a spread of 0.10 eV. By axis, it is first reached at 2.56 eV across c and 2.47 eV along c.", "Up to 9 eV, the mean ε₂, smoothed by 0.1 eV, has peaks of 6.2 at 3.1 eV, 5.9 at 5.4 eV, 6.8 at 6.3 eV and 6.7 at 8.6 eV.", "The mean index rises by 0.3614 from 656 to 486 nm, for an Abbe number of 4.9, which doesn't count, since the crystal absorbs at or near those wavelengths.", "Sunlight (AM1.5G) offers 12.3 mA/cm² above the band gap of 2.11 eV, of which a film 500 nm thick on a mirror, with no reflection at its front, absorbs 6.5 by direct transitions. With only the radiative loss of a perfect absorber with that gap, a film's efficiency would be 10.7%. That is as uncertain as the absorption near the edge.", "The shift exceeds the gap that it corrects, so the strength of the absorption near the edge is uncertain. Where that absorption is strong, the index is uncertain too, even at long wavelengths. In a magnet one shift for all transitions is crude, and those within an ion's own shell, which colour many such crystals, are missing. With uranium, spin–orbit coupling could lower the edge by anything from almost nothing to about 1.2 eV, and no value from this spectrum is corrected for that. If p, d or f levels of uranium form a band edge, spin–orbit coupling mixes them, which can brighten a weak or forbidden transition, though not one that parity forbids, and can shrink the spread between polarisations. r²SCAN misplaces the f levels of uranium, so the transitions from or to them are unreliable.", "The remaining notes are on the crystal's structure and ground state.", "The crystal lies 12 meV per atom above another structure of this formula, one built by analogy with a form of K₃US₄, in space group P2/c."]}, "run_times": {"this_property": ["HSE06 single point with band energies, 2 runs (16 atoms, 36 k-points, bands at 5 k-points, spin-polarised): 3.4 to 3.8 min each on 16 vCPUs (AMD EPYC).", "PBEsol+U single point, 2 runs (16 atoms, 8 k-points, spin-polarised): 6 s each on 4 vCPUs (AMD EPYC).", "PBEsol+U search for the lowest filling of the orbitals (16 atoms, 8 k-points, spin-polarised, light settings): 7 s on 4 vCPUs (AMD EPYC).", "r²SCAN single point with independent-particle optics, 2 runs (16 atoms, 128 k-points, spin-polarised): 21 s (1 k-point for the optics, 47 empty bands) and 4.4 min (83 empty bands, k·p interpolation between the k-points) on 16 vCPUs (AMD EPYC).", "Together these used 3.2 vCPU-hours."]}}